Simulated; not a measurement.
{"formula": "Li2ZrF6", "space_group": "P-31m", "property": "the optical frequencies, with the atoms that move in each", "method": {"name": "lattice dynamics at Γ, starting from the crystal as relaxed in r²SCAN+rVV10", "program": "our DFT code", "run_in": "r²SCAN+rVV10", "as_run": ["Our DFT code calculated the vibrations at Γ from displacements in r²SCAN+rVV10, for the relaxed crystal."], "in_general": "The harmonic frequencies at the zone centre of the primitive cell are calculated in the ground state's own method and magnetic order, for a metal or an insulator. They leave out the longitudinal shift, anharmonicity and the rest of the zone, so they can't show that a crystal is stable. Against 15 or more crystals' measurements, r²SCAN's and HSE06's highest frequency was typically 2 or 3% off, more if soft. Our DFT code gives the force constants, or VASP the forces on displaced atoms, from which our own scripts take them. The scripts impose the crystal's symmetry and the acoustic sum rule, and find the modes."}, "notes": ["Our DFT code calculated the vibrations at Γ from displacements in r²SCAN+rVV10, for the relaxed crystal."], "structure": {"cell": {"a": 4.921, "c": 4.624}, "sites": [["Li", "2c", "1/3", "2/3", 0], ["Zr", "1b", 0, 0, 0.5], ["F", "6k", 0.3322, 0, 0.2427]], "relaxed_in": "r²SCAN+rVV10", "starting_structure": "a measured one from the Crystallography Open Database"}, "values": {"lowest_optical_vibration_at_Γ_in_cm⁻¹": 162, "highest_vibration_at_Γ_without_the_longitudinal_shift_in_cm⁻¹": 584}, "notes_on_the_results": {"notes": ["Optical vibrations at Γ in cm⁻¹, each with the element that has the largest share of its kinetic energy: 162 (70% F), 170 (×2, 100% F), 174 (×2, 76% F), 212 (86% F), 243 (×2, 90% F), 254 (×2, 100% F), 278 (100% F), 300 (100% F), 307 (86% Li), 339 (×2, 90% Li), 361 (75% Li), 408 (×2, 90% Li), 456 (×2, 73% F), 487 (×2, 91% F), 499 (54% F), 584 (100% F). In a polar crystal these are the transverse frequencies.", "Each element's frequency in cm⁻¹, if one of its atoms moved in every primitive cell, all in step, with the other atoms held, as a root mean square over sites and directions: Li 363, Zr 265 and F 322. The root mean square of all the frequencies at Γ, with the three acoustic ones as zero, is 326 cm⁻¹."]}, "run_times": {"this_calculation": ["Our DFT code, r²SCAN+rVV10 finite-difference Γ-point phonons with their ground state (9 atoms, 5×5×5 k-mesh): 20 s on 16 vCPUs (Intel Xeon)."]}}